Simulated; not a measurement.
{"property": "energy of a planar fault in a random alloy", "host": "GaN", "host_structure": "wurtzite", "alloy": "Ga(1−x)In(x)N at x = 0.75", "fault": "I2 stacking fault on (0 0 0 1)", "series": ["The I2 stacking fault on (0 0 0 1) in wurtzite Ga(1−x)In(x)N"], "definition": "The energy is the excess over the same cell before it slips, for each unit of area. It's the mean over six planes, each slipped in turn in its three directions, with no atoms changing places, and so with no segregation. The alloy is taken as random, in the host's structure, and needn't be stable so.", "method": "r²SCAN, with plane waves and PAW, in a leaning periodic cell of 144 atoms with no vacuum, and one fault in its 17 Å. The cell is a special quasirandom one of our own making, with as many guests in each plane, annealed so that their pairs, and the changes in those on slipping, are near a random alloy's. Its volume and c/a and atoms were relaxed. After each slip the atoms and the cell's height relaxed again. The plane waves faded out smoothly about a cutoff of 510 eV, with Gaussian smearing of 0.02 eV, and energies are taken to zero width. It was relaxed on 2×2×1 k-points, and its energy is on 3×3×2. The DFT code's search for lower electronic states ran on each final structure, and included magnetic ones. HSE06 and PBEsol repeated every slip as single points on r²SCAN's structures, at 480 and 480 eV. The structures were scaled by 1.000 for PBEsol, which brings the pure host to that functional's own volume. HSE06 took the coarser mesh, and its energies add r²SCAN's change from that to the finer one. There is no spin–orbit coupling, and no vibration or temperature. r²SCAN took 3 such cells, from different seeds, and the energy is their mean. The other methods took the first alone, and add r²SCAN's change from that to the mean. The details below are the first's.", "known_errors": "The changes from the pure host missed their check against six measured alloys, of Cu, Ag, Ni and Ge. All fell, as measured, but five fell too far, and the median error was 91% (19 mJ/m²). In Cu that can take the energy below zero, where the measured ones stay positive. The one semiconductor was GeSi, whose measured change is within its own error. Real alloys needn't be random. Denser k-meshes moved three metallic alloys' energies by about 2 mJ/m² or less, which is up to a third of a small one. Six pure metals in this short cell were within 3 mJ/m² of their own records, which is 16% for Ag. Dilute cells from different seeds can be alike, and then understate the error.", "fault_energy_mJ_per_m2": {"r2SCAN": 77.5, "HSE06": 93.9, "PBEsol": 65.0}, "agreement": "The methods agree on the sign. They span 28.9, or 37% of their mean size.", "by_cell_r2SCAN_mJ_per_m2": [77.0, 79.3, 76.2], "by_slip_mJ_per_m2": {"r2SCAN": [93.0, 92.1, 74.3, 80.2, 74.0, 62.6, 82.7, 95.9, 68.2, 84.7, 68.9, 78.8, 77.6, 56.7, 69.4, 74.8, 82.1, 70.4], "HSE06": [108, 108, 90.6, 96.6, 90.5, 79.8, 99.0, 111, 84.9, 101, 85.7, 95.3, 93.5, 74.6, 86.1, 91.0, 97.9, 87.0], "PBEsol": [79.3, 78.2, 61.8, 67.4, 61.6, 51.5, 69.3, 81.5, 56.5, 71.4, 56.8, 65.8, 65.2, 46.3, 57.8, 62.4, 68.9, 58.7]}, "standard_deviation_of_single_slips_r2SCAN_mJ_per_m2": 10.5, "at_the_fault_r2SCAN": {"on_the_coarser_mesh_mJ_per_m2": 81.4, "expansion_along_the_normal_ang": 0.031, "bonds_across_a_plane": {"Ga–N": {"count": 9.0, "mean_ang": 1.98}, "In–N": {"count": 27.0, "mean_ang": 2.157}}}, "before_the_slip_r2SCAN": {"a_ang": 3.454, "c_ang": 5.585, "a_over_the_host's": 1.0848, "bonds_in_the_cell": {"Ga–N": {"count": 72.0, "mean_ang": 1.98}, "In–N": {"count": 216.0, "mean_ang": 2.155}}, "mean_bader_charges_e": {"In": 1.56, "Ga": 1.65, "N": -1.58}, "cell_ang": [[10.361, -5.982, 0.0], [0.0, 11.964, 0.0], [0.0, 0.0, 16.755]], "atoms_ang": ["In 1.768 1.043 0.331", "In 3.450 3.995 0.361", "Ga 5.228 0.931 0.392", "In 6.819 3.990 0.306", "In 8.577 0.908 0.337", "In -0.039 9.982 0.322", "In 1.689 6.913 0.337", "In 3.551 -1.951 0.381", "In 5.204 6.974 0.307", "Ga 6.915 -1.976 0.342", "In 8.597 -4.894 0.259", "Ga -0.004 3.997 0.384", "N 1.770 1.012 2.478", "N 3.460 4.115 2.540", "N 5.190 0.831 2.369", "N 6.718 4.024 2.490", "N 8.601 0.999 2.461", "N -0.010 9.950 2.478", "N 1.727 6.838 2.483", "N 3.625 -1.964 2.550", "N 5.201 6.823 2.465", "N 6.810 -1.930 2.335", "N 8.619 -4.936 2.421", "N 0.129 4.100 2.367", "In 3.541 2.003 3.125", "Ga 5.135 4.996 3.136", "In 6.853 1.956 3.167", "In 8.566 4.998 3.117", "In -0.002 7.910 3.172", "In 1.774 -1.012 3.147", "In 3.463 7.915 3.115", "Ga 5.239 -0.991 3.118", "In 6.858 -3.935 3.123", "In 8.623 -1.012 3.134", "In 0.030 2.059 3.087", "Ga 1.755 4.990 3.104", "N 3.661 1.905 5.292", "N 5.185 5.014 5.093", "N 6.926 1.839 5.357", "N 8.610 4.999 5.268", "N -0.148 7.838 5.319", "N 1.735 -1.046 5.298", "N 3.390 7.960 5.246", "N 5.326 -0.927 5.163", "N 6.890 -3.766 5.280", "N 8.528 -0.923 5.327", "N 0.040 2.031 5.240", "N 1.724 4.982 5.062", "In 1.790 0.994 5.927", "In 3.453 3.993 5.866", "Ga 5.261 0.935 5.903", "In 6.857 3.941 5.895", "Ga 8.602 0.961 5.956", "In -0.032 9.891 5.955", "In 1.688 6.929 6.024", "In 3.552 -1.996 5.915", "In 5.175 7.012 5.906", "Ga 6.917 -1.896 5.896", "In 8.618 -4.916 5.914", "In -0.002 4.055 5.918", "N 1.736 0.957 8.082", "N 3.301 4.102 8.028", "N 5.181 0.980 7.877", "N 6.810 4.033 8.041", "N 8.787 1.059 7.942", "N -0.011 9.782 8.112", "N 1.735 6.944 8.238", "N 3.463 -2.194 8.094", "N 5.022 7.046 8.046", "N 6.957 -1.968 7.869", "N 8.629 -4.956 8.060", "N 0.175 4.088 8.067", "In 3.473 2.058 8.687", "In 5.073 5.045 8.789", "In 6.952 1.983 8.638", "In 8.622 4.962 8.708", "Ga 0.034 7.921 8.712", "In 1.731 -1.087 8.729", "Ga 3.434 7.917 8.755", "In 5.192 -1.028 8.656", "In 6.832 -3.969 8.701", "In 8.701 -0.972 8.672", "In 0.019 2.051 8.758", "Ga 1.737 4.995 8.788", "N 3.486 2.198 10.859", "N 5.021 5.074 10.949", "N 6.941 2.024 10.797", "N 8.590 5.017 10.843", "N 0.018 7.953 10.684", "N 1.740 -0.970 10.884", "N 3.584 7.874 10.750", "N 5.236 -0.986 10.799", "N 6.745 -4.095 10.857", "N 8.770 -1.108 10.839", "N -0.047 2.118 10.918", "N 1.738 4.819 10.794", "In 1.748 1.090 11.520", "Ga 3.443 4.046 11.525", "In 5.182 1.035 11.487", "In 6.832 4.040 11.557", "In 8.663 0.948 11.491", "In -0.041 9.959 11.507", "In 1.763 6.908 11.397", "In 3.499 -2.051 11.476", "Ga 5.157 6.953 11.537", "In 6.947 -2.061 11.527", "In 8.572 -4.958 11.596", "Ga 0.048 3.983 11.474", "N 1.746 1.061 13.676", "N 3.609 4.094 13.515", "N 5.209 0.978 13.612", "N 6.889 4.132 13.733", "N 8.596 0.950 13.647", "N -0.202 10.084 13.679", "N 1.723 7.003 13.561", "N 3.460 -2.001 13.628", "N 5.300 6.925 13.559", "N 6.918 -2.194 13.668", "N 8.491 -5.031 13.785", "N 0.019 3.994 13.432", "In 3.530 2.064 14.332", "Ga 5.210 5.048 14.224", "In 6.893 2.049 14.345", "Ga 8.538 5.036 14.337", "In -0.028 8.008 14.286", "In 1.689 -0.989 14.289", "In 3.511 7.932 14.283", "In 5.234 -1.025 14.345", "Ga 6.866 -4.033 14.317", "In 8.646 -1.091 14.340", "In -0.051 2.029 14.305", "In 1.750 4.964 14.241", "N 3.645 1.923 16.503", "N 5.120 5.011 16.194", "N 6.783 1.915 16.499", "N 8.577 5.019 16.310", "N -0.052 7.948 16.421", "N 1.754 -0.994 16.443", "N 3.429 7.982 16.438", "N 5.355 -0.926 16.499", "N 6.851 -3.811 16.312", "N 8.647 -1.184 16.527", "N 0.025 2.159 16.474", "N 1.594 4.867 16.403"]}, "run_times": ["r²SCAN relaxation of the perfect crystal, in the DFT code (4 atoms): 12 s on 8 vCPUs (AMD EPYC).", "r²SCAN relaxation and single point of the perfect alloy, in the DFT code, 3 runs (144 atoms): 458 to 815 s each on 16 vCPUs (AMD EPYC).", "r²SCAN relaxation and single point of the alloy, slipped on one plane, in the DFT code, 54 runs (144 atoms): 389 to 1,056 s each on 16 vCPUs (AMD EPYC).", "HSE06 single points on r²SCAN's structures, in the DFT code (144 atoms): 229 s on one H200.", "PBEsol search for the perfect crystal's volume, in the DFT code (4 atoms): 4 s on 8 vCPUs (AMD EPYC).", "PBEsol single points on r²SCAN's structures, in the DFT code, 19 runs (144 atoms): 201 to 298 s each on 16 vCPUs (AMD EPYC)."]}